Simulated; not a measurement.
{"formula": "Ba5Ga2Sn5", "space_group": "C2/m", "property": "orbital make-up of the electronic states", "method": {"name": "r²SCAN, with Löwdin's projections of the states", "program": "our DFT code", "known_error": "In our tests on 61 crystals, our DFT code and VASP agreed within 0.05 eV on a centre and 1 point on a share nine times in ten, but another choice of orbitals often changes a share by 10 to 60% of itself, and typically moves a centre by 0.1 eV, or by 0.3 for an early metal's d and 0.7 for a metal's p."}, "notes": ["Our DFT code projects the states on free atoms' orbitals, made orthogonal by Löwdin's method, and our own script averages over energy, so counts and shares are approximate.", "A shell's centre is the mean energy of the middle 80% of its filled states, over all its element's atoms, and its marks are the means around their 10% and 90% points. Its count includes its share of the bonds, so a formally empty shell has one too.", "Energies are from the Fermi level, and states are counted down to −17 eV. A shell may have gaps between its marks, so its centre is a mean and needn't be a level. Weight in a distant band can pull a mark far out, and the centre too.", "Densities of states are of both spins, and are converged to about 5%, except beside narrow peaks and in dips. Those at the Fermi level are averaged over about 0.1 eV, so beside a steep edge they take in its tail.", "The rest of the states lies in shells that aren't named, such as most elements' outer s, or in no orbital, as between the atoms. Most metals' empty p shells aren't projected on, so their neighbours' counts and shares take in part of that weight.", "The empty d shell of Ba is projected on for the shares, and not for the counts.", "The d shell of Ba is wide enough to take in part of the neighbours' states, so its weight at the Fermi level can be too high.", "These states are calculated without spin–orbit coupling, which would split Ba 5p and Sn 5p."], "structure": {"cell": {"a": 18.223, "b": 4.394, "c": 13.203, "beta": 124.64}, "sites": [["Ba", "2a", 0, 0, 0], ["Ba", "4i", 0.3109, 0, 0.4129], ["Ba", "4i", 0.3836, 0, 0.1941], ["Ga", "4i", 0.3792, 0, 0.7437], ["Sn", "2c", 0, 0, 0.5], ["Sn", "4i", 0.0766, 0, 0.3251], ["Sn", "4i", 0.3056, 0, 0.8703]], "relaxed_in": "r²SCAN", "starting_structure": "a calculated one from the Alexandria database"}, "values": {"filled_shells": {"Ba 5p": {"electrons_per_atom": 6.0, "centre_eV": -13.95, "lower_mark_eV": -14.4, "upper_mark_eV": -13.6}, "Ga 4s": {"electrons_per_atom": 1.2, "centre_eV": -6.52, "lower_mark_eV": -8.7, "upper_mark_eV": -3.7}, "Ga 4p": {"electrons_per_atom": 2.5, "centre_eV": -2.72, "lower_mark_eV": -8.0, "upper_mark_eV": -0.6}, "Sn 5s": {"electrons_per_atom": 1.6, "centre_eV": -6.78, "lower_mark_eV": -8.5, "upper_mark_eV": -3.5}, "Sn 5p": {"electrons_per_atom": 3.4, "centre_eV": -1.51, "lower_mark_eV": -4.9, "upper_mark_eV": -0.4}}, "states_at_the_fermi_level_per_eV_per_atom": 0.37, "mean_states_per_eV_per_atom_in_ranges_from_the_fermi_level": {"−1.5 to 0 eV": 0.76, "−0.3 to 0 eV": 0.41, "0 to 0.3 eV": 0.35, "0 to 1.5 eV": 0.5}, "shares_at_the_fermi_level_percent": {"Sn 5p": 47, "Ba 5d": 35, "Ga 4p": 11, "Sn 5s": 3, "the rest": 4}, "states_at_the_fermi_level_per_eV_per_atom_of_its_element": {"Ba 5d": 0.31, "Ga 4s": 0.008, "Ga 4p": 0.24, "Sn 5s": 0.027, "Sn 5p": 0.41}}, "ground_state": {"method": "r²SCAN", "program": "our DFT code", "energy_above_hull_meV_per_atom": 97, "magnetic_order": "none"}, "notes_on_the_results": {"notes": ["Within 1.5 eV of the Fermi level the density of states, per eV and atom and averaged over about 0.1 eV, is highest (1.07) at −1.10 eV. It stays above half of that from −2.18 to −0.38 eV, which reaches beyond those 1.5 eV. Within 1.5 eV of the Fermi level it is lowest (0.35) at +0.25 eV."]}, "run_times": {"this_property": ["Our DFT code, r²SCAN single point with density of states, 2 runs (12 atoms, 9×9×9 k-mesh, 16×16×16 k-mesh for the density of states): 3.6 to 8.3 min each on 16 vCPUs.", "Of these, the runs added for the analysis of the shells (methods run: r²SCAN) used 2.2 vCPU-hours.", "Of these, the runs added for the analysis of the Fermi level (methods run: r²SCAN) used 58 vCPU-minutes.", "A calculation may also rest on runs that weren't added for it."]}}